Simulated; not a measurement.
{"formula": "La2MnIr3Ge4", "space_group": "P-4m2", "property": "Mössbauer parameters", "of": {"nucleus": "193Ir"}, "method": {"name": "r²SCAN", "program": "dft", "known_error": "These runs use the DFT code's usual PAW data, as the ground state did."}, "notes": ["The hyperfine field rests on the calculated magnetic order, leaves out its orbital and dipolar parts, which can be as large, and isn't given as a value. It has hardly been tested at this nucleus, and may be several times off.", "Spin–orbit coupling is left out, which can move the gradients at and beside Ir. In our tests it moved some heavy elements' by next to nothing, and Bi's in Bi₂Se₃ by over half.", "The gradients are those of the magnetic state, whose order, uneven filling of the orbitals or slight distortion can give a site a gradient or an asymmetry that the structure's symmetry forbids.", "A range runs over a site's atoms, which the magnetic state makes differ.", "The remaining notes are on the crystal's structure and ground state.", "r²SCAN can give a metal moments that are too large, or that the real one lacks, and can choose the wrong order."], "caution": "Some of these results are doubtful; see the notes after them.", "values": {"sites": {"Ir1": {"isomer_shift_mm_per_s": -0.31, "quadrupole_splitting_mm_per_s": 0.3, "Vzz_1e21_V_per_m2": 1.78, "asymmetry": 0.72, "Vzz_axis": "along c", "contact_hyperfine_field_T": null}, "Ir2": {"isomer_shift_mm_per_s": {"from": 0.72, "to": 0.74}, "quadrupole_splitting_mm_per_s": {"from": -0.51, "to": -0.4}, "Vzz_1e21_V_per_m2": {"from": -3.0, "to": -2.6}, "asymmetry": {"from": 0.01, "to": 0.75}, "Vzz_axis": "along c (towards a neighbouring Ge)", "contact_hyperfine_field_T": null}}, "mean_isomer_shift_mm_per_s": 0.38}, "structure": {"cell": {"a": 4.285, "c": 10.347}, "sites": [["La", "2g", 0, 0.5, 0.2577], ["Mn", "1a", 0, 0, 0], ["Ir", "1b", 0.5, 0.5, 0], ["Ir", "2g", 0, 0.5, 0.6228], ["Ge", "1c", 0.5, 0.5, 0.5], ["Ge", "1d", 0, 0, 0.5], ["Ge", "2g", 0, 0.5, 0.8634]], "relaxed_in": "r²SCAN", "starting_structure": "a calculated one from the Alexandria database"}, "ground_state": {"method": "r²SCAN", "program": "dft", "energy_above_hull_meV_per_atom": 30, "magnetic_order": "antiferromagnetic"}, "notes_on_the_results": {"notes": ["The parameters are for atoms at rest. Velocities are for the γ ray of 73 keV. The splitting has the sign of eQVzz, for the ground level's tabulated quadrupole moment Q of +751 mb (Stone, IAEA, INDC(NDS)-0833, 2021). A site's number counts its element's sites in the structure's order.", "At Ir1, a coarser mesh of k-points changes the quadrupole splitting by 0.02 mm/s.", "At Ir1 the calculation gives a contact hyperfine field of zero.", "At Ir2, a coarser mesh of k-points changes the quadrupole splitting by 0.04 mm/s.", "At Ir2 the calculation gives a contact hyperfine field of size 0.0 to 0.8 T.", "By Löwdin's projections in the DFT code, Ir1's d orbitals hold 8.11 electrons, and dxy + dx²−y² − (dxz + dyz)/2 − dz² is −0.03, with z along the axis of Vzz; Ir2's d orbitals hold 8.11 electrons, and dxy + dx²−y² − (dxz + dyz)/2 − dz² is −0.06, with z along the axis of Vzz. These counts move charge from anions to cations, so they compare only between sites with like neighbours, and to about 0.03 electron. A positive imbalance makes Vzz more positive, but uneven p orbitals, which aren't counted, often outweigh it.", "The isomer shift is against Ir metal, from the density at the nucleus by a straight line that is fitted to the measured shifts of 7 sites. So few sites make the known error itself unsure, and five of them are complex ions, which we calculated in salts of our own choice."]}, "run_times": {"this_property": ["r²SCAN single point with electric field gradients (20 atoms, 486 k-points, spin-polarised): 4.2 min on 16 vCPUs (Intel Xeon).", "r²SCAN single point with electric field gradients on a coarser k-mesh as a check (20 atoms, 240 k-points, spin-polarised): 4.4 min on 16 vCPUs (Intel Xeon).", "r²SCAN single point (20 atoms, 256 k-points, spin-polarised): 98 s on 16 vCPUs (AMD EPYC).", "Together these used 2.7 vCPU-hours."]}}